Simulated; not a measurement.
{"formula": "RbGa3", "space_group": "I-4m2", "property": "electric field gradients and quadrupole couplings", "method": {"name": "r²SCAN", "program": "dft", "known_error": "In our tests on 74 crystals, 83 quadrupole couplings of various elements lay typically 10% from the measured ones, and within 25% four times in five, though small ones can be far off."}, "notes": ["The gradients are for atoms at rest. Vzz is the tensor's principal value of largest size. A coupling is the size of eQVzz/h, for the isotope's tabulated quadrupole moment Q (Stone, IAEA, INDC(NDS)-0833, 2021). A site's number counts its element's sites in the structure's order."], "caution": "Some of these results are doubtful; see the notes after them.", "structure": {"cell": {"a": 6.296, "c": 14.94}, "sites": [["Rb", "2a", 0, 0, 0], ["Rb", "4f", 0, 0.5, 0.1278], ["Ga", "2b", 0, 0, 0.5], ["Ga", "8i", 0.2071, 0, 0.2236], ["Ga", "8i", 0.3068, 0, 0.3911]], "relaxed_in": "r²SCAN", "starting_structure": "a calculated one from the Materials Project"}, "values": {"sites": {"Rb1": {"Vzz_1e21_V_per_m2": -3.73, "asymmetry": 0.0, "isotope": "87Rb", "quadrupole_coupling_size_MHz": 12.1, "highest_NQR_line_MHz": 6.03}, "Rb2": {"Vzz_1e21_V_per_m2": -4.12, "asymmetry": 0.29, "isotope": "87Rb", "quadrupole_coupling_size_MHz": 13.3, "highest_NQR_line_MHz": 6.75}, "Ga1": {"Vzz_1e21_V_per_m2": -1.32, "asymmetry": 0.0, "Vzz_axis": "along c", "isotope": "69Ga", "quadrupole_coupling_size_MHz": 5.47, "highest_NQR_line_MHz": 2.74}, "Ga2": {"Vzz_1e21_V_per_m2": 4.39, "asymmetry": 1.0, "isotope": "69Ga", "quadrupole_coupling_size_MHz": 18.1, "highest_NQR_line_MHz": 10.5}, "Ga3": {"Vzz_1e21_V_per_m2": 10.0, "asymmetry": 0.49, "Vzz_axis": "at right angles to c", "isotope": "69Ga", "quadrupole_coupling_size_MHz": 41.3, "highest_NQR_line_MHz": 21.5}}}, "ground_state": {"method": "r²SCAN", "program": "dft", "energy_above_hull_meV_per_atom": 0, "magnetic_order": "none"}, "notes_on_the_results": {"notes": ["By Löwdin's projections, Ga1's p orbital along the axis of Vzz holds 0.79 electrons, and the two across it 0.81 each on average; Ga2's p orbital along the axis of Vzz holds 0.67 electrons, and the two across it 0.73 each on average; Ga3's p orbital along the axis of Vzz holds 0.63 electrons, and the two across it 0.79 each on average. These counts move charge from anions to cations, so they compare only between sites with like neighbours, and to about 0.03 electron. In our tests an imbalance of under 0.2 electron followed the gradient poorly.", "Where the asymmetry is near 1, Vzz's sign and axis say little.", "The remaining notes are on the crystal's structure and ground state.", "In r²SCAN, a gap as narrow as this crystal's is often half the real one, or less."]}, "run_times": {"this_property": ["r²SCAN single point with electric field gradients (12 atoms, 147 k-points): 15 s on 4 vCPUs (AMD EPYC).", "r²SCAN single point (12 atoms, 147 k-points): 24 s on 4 vCPUs (AMD EPYC).", "Together these used 2.6 vCPU-minutes."]}}